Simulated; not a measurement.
{"formula": "Y3Au2In4", "space_group": "C2/m", "property": "orbital make-up of the electronic states", "method": {"name": "r²SCAN, with Löwdin's projections of the states", "program": "our DFT code", "known_error": "In our tests on 61 crystals, our DFT code and VASP agreed within 0.05 eV on a centre and 1 point on a share nine times in ten, but another choice of orbitals often changes a share by 10 to 60% of itself, and typically moves a centre by 0.1 eV, or by 0.3 for an early metal's d and 0.7 for a metal's p."}, "notes": ["Our DFT code projects the states on free atoms' orbitals, made orthogonal by Löwdin's method, and our own script averages over energy, so counts and shares are approximate.", "A shell's centre is the mean energy of the middle 80% of its filled states, over all its element's atoms, and its marks are the means around their 10% and 90% points. Its count includes its share of the bonds, so a formally empty shell has one too.", "Energies are from the Fermi level, and states are counted down to −12 eV, or −17 for Y 4d, In 5s and In 5p. A shell may have gaps between its marks, so its centre is a mean and needn't be a level. Weight in a distant band can pull a mark far out, and the centre too.", "Densities of states are of both spins, and are converged to about 5%, except beside narrow peaks and in dips. Those at the Fermi level are averaged over about 0.1 eV, so beside a steep edge they take in its tail.", "The rest of the states lies in shells that aren't named, such as most elements' outer s, or in no orbital, as between the atoms. Most metals' empty p shells aren't projected on, so their neighbours' counts and shares take in part of that weight.", "The d shell of Y is wide enough to take in part of the neighbours' states, so its weight in the filled states and at the Fermi level can be too high.", "These states are calculated without spin–orbit coupling, which would split Au 5d and In 5p."], "values": {"filled_shells": {"Y 4d": {"electrons_per_atom": 2.0, "centre_eV": -2.42, "lower_mark_eV": -6.3, "upper_mark_eV": -0.3}, "Au 5d": {"electrons_per_atom": 9.6, "centre_eV": -5.07, "lower_mark_eV": -5.8, "upper_mark_eV": -4.3}, "In 5s": {"electrons_per_atom": 1.1, "centre_eV": -6.38, "lower_mark_eV": -8.5, "upper_mark_eV": -2.6}, "In 5p": {"electrons_per_atom": 2.4, "centre_eV": -2.88, "lower_mark_eV": -6.6, "upper_mark_eV": -0.8}}, "states_at_the_fermi_level_per_eV_per_atom": 0.44, "mean_states_per_eV_per_atom_in_ranges_from_the_fermi_level": {"−1.5 to 0 eV": 0.46, "−0.3 to 0 eV": 0.41, "0 to 0.3 eV": 0.56, "0 to 1.5 eV": 0.52}, "shares_at_the_fermi_level_percent": {"Y 4d": 61, "In 5p": 20, "Au 5d": 4, "In 5s": 3, "the rest": 11}, "states_at_the_fermi_level_per_eV_per_atom_of_its_element": {"Y 4d": 0.81, "Au 5d": 0.082, "In 5s": 0.026, "In 5p": 0.2}}, "structure": {"cell": {"a": 11.169, "b": 4.72, "c": 9.04, "beta": 114.67}, "sites": [["Y", "2a", 0, 0, 0], ["Y", "4i", 0.3217, 0, 0.3552], ["Au", "4i", 0.3953, 0, 0.7259], ["In", "4i", 0.0248, 0, 0.3586], ["In", "4i", 0.2609, 0, 0.9186]], "relaxed_in": "r²SCAN", "starting_structure": "a calculated one from the Alexandria database"}, "ground_state": {"method": "r²SCAN", "program": "our DFT code", "energy_above_hull_meV_per_atom": 54, "magnetic_order": "none"}, "notes_on_the_results": {"notes": ["Within 1.5 eV of the Fermi level the density of states, per eV and atom and averaged over about 0.1 eV, is highest (0.75) at the upper end of that range. Within 1.5 eV of the Fermi level it is lowest (0.31) at −0.60 eV."]}, "run_times": {"this_property": ["Our DFT code, r²SCAN single point with density of states (9 atoms, 9×9×9 k-mesh, 16×16×16 k-mesh for the density of states): 90 s on 16 vCPUs (AMD EPYC)."]}}